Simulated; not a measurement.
{"material": "amorphous SiO₂/largely crystalline HfO₂ with an oxide layer of 50% Lu and 50% V", "family": "dipole layers between amorphous silica and largely crystalline hafnia", "design": {"dopant": "V", "codopant": "Lu", "share": 50}, "added_cations_1e14_per_cm2": {"Lu": 3.63, "V": 3.63}, "method": "Learned potentials made this structure. NEP89 quenched the two films, and PET-MAD relaxed them, and then, with every mass set to 25 u, melted the middle of the stack at 5000 K, held it at 3200 K for 4.5 ps, cooled it to 1400 K in 9 ps and then to 100 K, and relaxed it. r²SCAN at 500 eV (PAW, Γ point, dipole correction) then relaxed it for up to 12 steps, towards 0.12 eV/Å. Atoms tagged 0 stayed where the potentials put them, and those tagged 2 moved as one body. The undoped stacks' and crystalline oxides' values were calculated beforehand in the DFT code, with the same PAW files. A threshold shift is the vacuum step of a blank, which is the same stack with a layer of HfO₂, less this stack's.", "check_against_measurements": "This method missed its check: for six elements, differences between mean shifts were 0.32 V off, where 0.25 was allowed and predicting no change gives 0.44. That supports a large change's direction, and not its size. The other quantities are unchecked. No measured shift was compared for Lu. No measured shift was compared for V.", "limits": "There is no silicon channel, gate metal or fixed charge, and the layer was put at the interface by hand. The potentials have no explicit long-range electrostatics. PET-MAD's energies favour large dipoles more than r²SCAN's do, so it probably exaggerates differences between layers. The slab's free faces can set its gap. The melt's height is fixed by an assumed volume for each oxide, which the added thickness mostly repeats.", "note": "This is one small glass. Its step scatters from glass to glass by 0.6 to 1.2 V, depending on the layer, so only the mean of many is a prediction. A state's shares are as the DFT code divides it among the atoms, and another division would give other shares.", "zero_of_the_shifts": "The blank only adds HfO₂ to HfO₂, which should shift nothing, yet its vacuum step lies 0.26 ± 0.05 V from that of the stack with no layer, for an unknown cause. So the zero of these shifts is unsure by about that much, and those from the blank were mostly more negative than the measured ones. This layer's mean shift is negative from the blank and positive from the stack with no layer, so the calculation doesn't show which way it moves a threshold.", "threshold_shift_of_all_cells_V": {"mean": -0.132, "standard_error": 0.076, "cells": 128, "mean_from_the_stack_with_no_layer": 0.132}, "r2SCAN": {"vacuum_step_hafnia_less_silica_eV": -1.83, "slab_gap_eV": 2.39, "highest_filled_state_shares": {"Si": 0.02, "O": 0.91, "Hf": 0.0, "V": 0.01, "Lu": 0.05}, "lowest_empty_state_shares": {"Si": 0.0, "O": 0.27, "Hf": 0.03, "V": 0.69, "Lu": 0.0}, "threshold_shift_V": 0.136, "largest_force_left_eV_per_angstrom": 0.087, "dopants": {"Lu": {"effective_coordination_number": 5.25, "oxygen_bond_angstrom": 2.205, "share_of_its_oxygens_on_Si": 0.25, "share_of_its_oxygens_on_Hf": 0.7}, "V": {"effective_coordination_number": 3.86, "oxygen_bond_angstrom": 1.722, "share_of_its_oxygens_on_Si": 0.18, "share_of_its_oxygens_on_Hf": 0.65}}, "Si_O_Si_bridges": 44, "oxygens_on_one_Si": 8, "O_O_bonds": 0}, "structure_from_the_learned_potentials": {"cell_angstrom": [10.5, 10.5, 30.0], "elements": "Si O O O O O Si O O O O O Si Si O Si O O O Si O O O Si O Si Si Si O O Si Si O Si Si Si O O O Si Si O Si O O Si O O O O O Si O Si O O O O Si O Si O Si O O O O O O O O O O O O O O O Hf Hf O O O O O Hf Hf Hf Hf O O O O O O O Hf O Hf Hf O Hf O Hf Hf O O O O O Hf O O O O O O Hf O O O Hf O O Hf Hf O Hf O O Hf O Hf Hf O Hf O O O O O O Hf Hf V V O O Lu O V O O O O Lu O O O Lu O O O O Lu V O O", "tags": "110111110011111110000100100001110110001000001000001010101010001011100111111222121221212111212211212222212221112112122112121111122212212211122211111111111111111111111111", "positions_angstrom": [[9.661, 9.422, 13.438], [3.536, 1.42, 12.7], [5.498, 1.942, 8.021], [5.372, 8.507, 12.211], [10.179, 9.338, 15.01], [3.63, 7.798, 10.23], [2.537, 6.762, 9.651], [1.515, 6.105, 13.005], [8.62, 5.064, 6.922], [3.021, 6.167, 8.228], [1.784, 0.288, 11.104], [7.74, 4.102, 11.87], [4.87, 8.708, 10.691], [0.511, 1.153, 11.68], [4.224, 6.221, 12.568], [7.736, 3.53, 13.421], [6.874, 6.469, 12.161], [2.45, 4.68, 6.018], [6.457, 4.384, 8.25], [3.416, 8.642, 6.482], [3.221, 0.674, 7.661], [8.023, 5.788, 9.673], [1.993, 8.897, 7.278], [6.089, 3.212, 7.199], [0.774, 9.162, 17.419], [8.752, 9.887, 7.544], [2.376, 6.126, 6.713], [6.188, 8.374, 8.033], [5.011, 3.895, 6.196], [3.639, 1.947, 10.118], [2.824, 5.488, 12.286], [3.315, 0.803, 11.212], [9.232, 0.253, 6.244], [8.018, 5.602, 11.33], [10.473, 6.648, 13.054], [0.744, 7.982, 7.805], [3.233, 3.182, 8.014], [9.786, 8.64, 7.716], [1.124, 7.531, 9.339], [7.53, 5.58, 8.037], [8.826, 3.444, 6.823], [0.48, 1.343, 7.861], [0.002, 1.269, 6.302], [3.533, 9.895, 5.452], [2.46, 5.545, 10.703], [3.462, 3.5, 6.415], [7.404, 2.807, 6.351], [4.726, 8.61, 7.416], [8.807, 0.345, 8.863], [3.287, 2.171, 5.508], [3.278, 8.469, 16.751], [3.953, 1.818, 8.563], [1.106, 2.429, 12.466], [2.821, 0.724, 6.055], [3.115, 4.011, 12.834], [9.991, 2.781, 5.895], [6.426, 4.155, 14.302], [9.069, 2.975, 8.365], [5.564, 7.045, 12.924], [6.768, 6.92, 7.615], [9.789, 1.638, 8.922], [0.836, 6.633, 6.875], [2.515, 2.594, 13.231], [7.237, 9.408, 7.37], [4.392, 10.229, 10.745], [10.219, 1.802, 10.441], [9.48, 6.001, 11.957], [3.229, 7.18, 5.801], [1.272, 0.677, 5.541], [10.49, 8.232, 12.704], [7.507, 1.958, 13.289], [6.086, 8.536, 9.636], [6.07, 4.989, 20.039], [9.251, 8.973, 20.772], [8.851, 1.812, 20.933], [10.032, 5.378, 24.499], [1.974, 5.384, 24.538], [7.543, 3.636, 22.73], [7.674, 5.23, 18.664], [0.826, 0.128, 24.119], [5.498, 1.979, 15.489], [10.069, 3.627, 22.541], [1.976, 8.877, 24.538], [6.181, 8.793, 20.364], [4.776, 5.39, 24.48], [10.035, 3.702, 20.471], [3.407, 8.882, 23.004], [4.719, 3.613, 20.444], [5.093, 6.973, 20.373], [1.498, 7.442, 19.575], [4.778, 1.889, 24.482], [9.283, 6.186, 18.203], [10.068, 7.13, 22.542], [4.817, 7.134, 22.521], [1.977, 1.494, 17.297], [3.257, 3.617, 18.989], [8.66, 5.385, 23.026], [6.656, 7.007, 18.892], [8.659, 1.886, 23.026], [0.827, 7.13, 24.12], [7.545, 7.137, 22.73], [6.068, 0.138, 24.113], [4.776, 8.887, 24.478], [5.708, 0.608, 16.943], [0.828, 3.629, 24.12], [2.288, 0.13, 22.72], [4.816, 3.633, 22.525], [0.828, 5.033, 19.93], [8.425, 8.728, 17.855], [0.544, 3.76, 16.739], [6.069, 3.636, 24.113], [10.196, 6.56, 14.675], [3.696, 8.941, 20.739], [7.216, 5.387, 24.543], [3.63, 1.753, 20.896], [2.291, 3.633, 22.723], [10.032, 8.886, 24.498], [7.651, 1.829, 19.184], [4.016, 0.253, 18.642], [1.978, 1.879, 24.538], [6.093, 1.988, 20.484], [6.069, 7.137, 24.11], [3.879, 7.064, 18.833], [5.795, 8.897, 17.248], [5.096, 0.043, 20.42], [9.554, 10.145, 16.789], [7.432, 4.693, 16.761], [3.408, 1.882, 23.006], [7.219, 1.889, 24.548], [7.541, 0.139, 22.732], [2.445, 1.693, 19.228], [7.216, 8.889, 24.544], [3.407, 5.385, 23.006], [2.576, 8.847, 18.746], [2.288, 7.132, 22.719], [8.659, 8.888, 23.024], [0.814, 2.153, 20.244], [6.347, 2.462, 17.753], [2.921, 8.356, 14.298], [4.816, 0.136, 22.525], [10.036, 1.879, 24.494], [10.067, 0.126, 22.539], [10.2, 0.201, 20.414], [2.355, 5.649, 18.778], [6.883, 8.705, 18.489], [4.229, 8.514, 15.282], [4.864, 10.102, 15.137], [1.642, 6.191, 17.068], [10.02, 7.028, 20.138], [10.186, 1.381, 15.893], [1.071, 2.309, 16.124], [8.776, 5.35, 20.858], [10.145, 0.278, 12.685], [4.712, 4.46, 16.38], [8.753, 3.494, 18.907], [1.272, 7.838, 15.774], [2.224, 2.474, 14.803], [8.993, 4.001, 14.313], [5.471, 7.392, 14.536], [9.503, 5.063, 16.015], [9.303, 0.65, 18.634], [6.637, 0.079, 18.855], [3.677, 5.408, 20.906], [8.076, 9.351, 13.429], [6.751, 0.284, 14.058], [6.012, 3.664, 15.952], [7.526, 0.222, 16.137], [1.545, 10.325, 19.722]]}, "structure_after_r2SCAN": {"cell_angstrom": [10.5, 10.5, 30.0], "elements": "Si O O O O O Si O O O O O Si Si O Si O O O Si O O O Si O Si Si Si O O Si Si O Si Si Si O O O Si Si O Si O O Si O O O O O Si O Si O O O O Si O Si O Si O O O O O O O O O O O O O O O Hf Hf O O O O O Hf Hf Hf Hf O O O O O O O Hf O Hf Hf O Hf O Hf Hf O O O O O Hf O O O O O O Hf O O O Hf O O Hf Hf O Hf O O Hf O Hf Hf O Hf O O O O O O Hf Hf V V O O Lu O V O O O O Lu O O O Lu O O O O Lu V O O", "tags": "110111110011111110000100100001110110001000001000001010101010001011100111111222121221212111212211212222212221112112122112121111122212212211122211111111111111111111111111", "positions_angstrom": [[9.728, 9.08, 13.084], [3.527, 1.26, 12.738], [5.498, 1.942, 8.021], [5.508, 8.189, 12.162], [10.317, 9.057, 14.625], [3.617, 7.799, 10.236], [2.519, 6.774, 9.635], [1.61, 5.854, 13.049], [8.62, 5.064, 6.922], [3.021, 6.167, 8.228], [1.892, 0.199, 10.968], [7.911, 3.777, 11.664], [4.92, 8.595, 10.721], [0.564, 0.967, 11.556], [4.344, 5.902, 12.371], [7.978, 3.175, 13.21], [7.026, 6.134, 12.095], [2.45, 4.68, 6.018], [6.457, 4.384, 8.25], [3.416, 8.642, 6.482], [3.221, 0.674, 7.661], [8.097, 5.704, 9.612], [1.993, 8.897, 7.278], [6.089, 3.212, 7.199], [0.765, 8.704, 17.046], [8.752, 9.887, 7.544], [2.376, 6.126, 6.713], [6.188, 8.374, 8.033], [5.011, 3.895, 6.196], [3.766, 1.831, 10.136], [2.869, 5.299, 12.168], [3.406, 0.698, 11.223], [9.232, 0.253, 6.244], [8.143, 5.308, 11.206], [10.535, 6.33, 12.876], [0.744, 7.982, 7.805], [3.233, 3.182, 8.014], [9.786, 8.64, 7.716], [1.117, 7.548, 9.338], [7.53, 5.58, 8.037], [8.826, 3.444, 6.823], [0.48, 1.343, 7.861], [0.002, 1.269, 6.302], [3.533, 9.895, 5.452], [2.385, 5.538, 10.646], [3.462, 3.5, 6.415], [7.404, 2.807, 6.351], [4.726, 8.61, 7.416], [8.807, 0.345, 8.863], [3.287, 2.171, 5.508], [3.28, 8.051, 16.408], [3.953, 1.818, 8.563], [1.047, 2.093, 12.597], [2.821, 0.724, 6.055], [3.075, 3.762, 12.534], [9.991, 2.781, 5.895], [6.621, 3.772, 14.02], [9.069, 2.975, 8.365], [5.69, 6.689, 12.79], [6.768, 6.92, 7.615], [9.789, 1.638, 8.922], [0.836, 6.633, 6.875], [2.497, 2.44, 13.198], [7.237, 9.408, 7.37], [4.563, 10.131, 10.989], [10.327, 1.806, 10.402], [9.648, 5.615, 11.757], [3.229, 7.18, 5.801], [1.272, 0.677, 5.541], [10.587, 7.879, 12.403], [7.779, 1.598, 13.047], [6.103, 8.506, 9.631], [6.081, 4.518, 19.648], [9.279, 8.491, 20.363], [8.881, 1.312, 20.531], [10.066, 4.874, 24.081], [2.009, 4.88, 24.12], [7.578, 3.132, 22.312], [7.703, 4.783, 18.332], [0.861, -0.376, 23.701], [5.635, 1.582, 15.091], [10.104, 3.124, 22.123], [2.011, 8.373, 24.12], [6.196, 8.295, 19.922], [4.811, 4.886, 24.062], [10.085, 3.211, 20.058], [3.442, 8.379, 22.586], [4.73, 3.14, 20.022], [5.055, 6.485, 19.913], [1.508, 6.914, 19.084], [4.813, 1.385, 24.064], [9.314, 5.765, 17.89], [10.103, 6.626, 22.124], [4.852, 6.631, 22.103], [2.034, 0.881, 16.882], [3.277, 3.122, 18.554], [8.694, 4.882, 22.608], [6.616, 6.53, 18.413], [8.694, 1.382, 22.608], [0.862, 6.626, 23.702], [7.58, 6.634, 22.312], [6.102, -0.366, 23.695], [4.811, 8.383, 24.06], [5.765, 0.201, 16.548], [0.863, 3.125, 23.702], [2.323, -0.374, 22.302], [4.851, 3.129, 22.107], [0.884, 4.544, 19.553], [8.437, 8.278, 17.426], [0.605, 3.226, 16.899], [6.104, 3.133, 23.695], [10.11, 6.314, 14.45], [3.723, 8.403, 20.295], [7.251, 4.884, 24.125], [3.652, 1.271, 20.481], [2.326, 3.129, 22.305], [10.067, 8.382, 24.08], [7.685, 1.364, 18.801], [4.067, -0.193, 18.252], [2.013, 1.375, 24.12], [6.114, 1.5, 20.084], [6.104, 6.633, 23.692], [3.851, 6.477, 18.361], [5.79, 8.474, 16.829], [5.143, -0.433, 19.996], [9.569, 9.736, 16.397], [7.583, 4.233, 16.439], [3.443, 1.378, 22.588], [7.254, 1.385, 24.13], [7.576, -0.365, 22.314], [2.476, 1.213, 18.819], [7.251, 8.385, 24.126], [3.442, 4.881, 22.588], [2.579, 8.366, 18.362], [2.323, 6.629, 22.301], [8.694, 8.384, 22.606], [0.841, 1.656, 19.835], [6.39, 2.038, 17.383], [3.084, 7.995, 13.943], [4.85, -0.368, 22.107], [10.071, 1.376, 24.076], [10.102, -0.378, 22.121], [10.231, -0.282, 19.999], [2.295, 5.119, 18.243], [6.894, 8.232, 18.06], [4.331, 8.136, 15.005], [4.925, 9.737, 14.798], [1.479, 5.685, 16.549], [10.078, 6.547, 19.79], [10.225, 1.05, 15.564], [1.093, 1.935, 15.951], [8.805, 4.859, 20.456], [10.138, -0.092, 12.272], [4.842, 4.059, 16.044], [8.766, 3.027, 18.544], [1.341, 7.494, 15.349], [2.27, 2.565, 14.781], [9.221, 3.656, 14.12], [5.58, 6.964, 14.407], [9.758, 4.736, 15.865], [9.345, 0.2, 18.232], [6.69, -0.396, 18.461], [3.699, 4.902, 20.505], [8.148, 8.969, 13.116], [6.804, -0.05, 13.646], [6.152, 3.256, 15.642], [7.585, -0.208, 15.753], [1.586, 9.838, 19.356]]}, "run_times": ["melt and quench of 2 cells with the learned potential PET-MAD, 64 runs (168 atoms): 2,407 to 5,410 s each on 4 vCPUs (AMD EPYC, Intel Xeon).", "r²SCAN relaxation, 128 runs (168 atoms): 108 to 1,601 s each on 16 vCPUs (AMD EPYC, Intel Xeon).", "HSE06 single point, 4 runs (168 atoms): 664 to 1,218 s each on 16 vCPUs (AMD EPYC, Intel Xeon)."]}